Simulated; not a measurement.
{"formula": "Fe3Rh13", "space_group": "Amm2", "property": "altermagnetism and spin splitting", "method": {"name": "r²SCAN", "program": "dft", "known_error": "Its classing of a given order agreed with a second analysis for all 137 antiferromagnets in our tests, so it is as sure as the calculated order and structure."}, "notes": ["The remaining notes are on the crystal's structure and ground state.", "r²SCAN puts the magnetic metals Cr, Fe and Co too low in energy beside many of their compounds, so one that has been made can seem unstable, most of all where that element is among its competing phases.", "r²SCAN can give a metal moments that are too large, or that the real one lacks, and can choose the wrong order."], "values": {"is_altermagnet": false, "largest_spin_moment_within_a_sphere_μB": 3.32}, "structure": {"cell": {"a": 7.581, "b": 7.495, "c": 7.622}, "sites": [["Fe", "2a", 0, 0, 0], ["Fe", "4c", 0.2535, 0, 0.2624], ["Rh", "2a", 0, 0, 0.5104], ["Rh", "2b", 0.5, 0, 0.0064], ["Rh", "2b", 0.5, 0, 0.5066], ["Rh", "4c", 0.2477, 0, 0.7592], ["Rh", "4d", 0, 0.2417, 0.255], ["Rh", "4e", 0.5, 0.2477, 0.2585], ["Rh", "8f", 0.2488, 0.2468, 0.0095]], "relaxed_in": "r²SCAN", "starting_structure": "a calculated one from the Alexandria database"}, "ground_state": {"method": "r²SCAN", "program": "dft", "energy_above_hull_meV_per_atom": 32, "magnetic_order": "antiferromagnetic"}, "notes_on_the_results": {"notes": ["In the calculated order, spins are parallel out to 3.84 Å, and opposed in all of the Fe1–Fe2 pairs at 4.58 Å and in all of the Fe1–Fe1 pairs at 5.34 Å. An element's sites are numbered as they come in the structure. The real crystal's pattern can be another.", "It isn't an altermagnet, since a translation takes one spin's atoms to the other's, which makes the two spins' bands the same at every k-point. None of the orders that were searched is one."]}}